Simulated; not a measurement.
{"formula": "V3C2", "space_group": "Cmcm", "property": "relaxed structure and formation energy", "method": {"name": "r²SCAN", "program": "dft", "known_error": "On alloys and other crystals with few anions or none in our tests, it missed measured formation enthalpies by 0.05 eV per atom and volumes by 1.5% on average. Its competing phases and elements may have used one too. Put on one zero, their energies agreed within 0.13 meV per atom in nine of ten, but about one magnetic run in fifty ended in another state."}, "notes": ["A learned potential took the relaxation's first steps, and DFT finished it. No distortion of lower symmetry was looked for, except any that an order of spins or orbitals brings, so the crystal may be unstable against one.", "The hull is built from a list of measured and predicted phases of these elements, in the same method. Most of those were relaxed by a learned potential and then loosely by DFT, which in a few left the potential's cell as it was.", "In our tests the cohesive energies of 22 transition metals missed by 0.4 eV per atom on average, and a compound carries its elements' errors in proportion.", "The states at the Fermi level are averaged over about 0.1 eV.", "A label such as V1 counts that element's sites, in the structure's order.", "The formation energy is relative to bcc V and graphite."], "structure": {"cell": {"a": 2.92, "b": 9.378, "c": 7.083}, "sites": [["V", "4c", 0, 0.0894, 0.25], ["V", "8f", 0, 0.3603, 0.072], ["C", "4a", 0, 0, 0], ["C", "4c", 0, 0.7374, 0.25]], "relaxed_in": "r²SCAN", "before_relaxation": {"source": "a calculated one from the Alexandria database", "space_group": "Cmcm", "cell": {"a": 2.931, "b": 9.412, "c": 7.139}, "sites": [["V", "4c", 0, 0.0897, 0.25], ["V", "8f", 0, 0.3603, 0.0714], ["C", "4a", 0, 0, 0], ["C", "4c", 0, 0.7393, 0.25]]}}, "values": {"formation_energy_eV_per_atom": -0.594, "energy_above_hull_meV_per_atom": 27, "cohesive_energy_eV_per_atom": 6.44, "band_gap_eV": 0.0, "states_at_fermi_level_per_eV_per_atom": 0.45, "unenhanced_sommerfeld_coefficient_mJ_per_K2_per_mol_of_atoms": 1.06, "density_g_per_cm3": 6.06, "volume_Å3_per_atom": 9.7, "magnetic_order": "none", "dimensions_of_bonding": 3, "is_polar": false, "nearest_neighbours_Å": {"V–C": 1.96}, "neighbours": {"V1": "4 C (2 at 1.96 and 2 at 2.01 Å) and 12 V at 2.75 to 2.92 Å", "V2": "5 C (2 at 2.03, 2 at 2.25 and 1 at 2.46 Å) and 11 V at 2.52 to 2.92 Å", "C1": "6 V (2 at 1.96 and 4 at 2.03 Å)", "C2": "8 V (2 at 2.01, 4 at 2.25 and 2 at 2.46 Å)"}, "lowest_mixture_of_other_formulas": [{"formula": "V6C5", "space_group": "P3_112", "share_of_atoms": 0.55, "formation_energy_eV_per_atom": -0.662, "structure_is_from": "the Materials Project"}, {"formula": "V2C", "space_group": "Pnma", "share_of_atoms": 0.45, "formation_energy_eV_per_atom": -0.572, "structure_is_by_analogy": true}], "energy_above_that_mixture_meV_per_atom": 27}, "notes_on_the_results": {"notes": ["The V₂C in the mixture lies 9 meV per atom below a measured form, which is in space group Pbcn (COD 1533881).", "Learned potentials relaxed some other structures of this formula and put them higher, and DFT didn't calculate them, so one may still be lower. The nearest are in space groups Pnma and P-3m1, and are estimated to lie about 35 and 115 meV per atom higher.", "The relaxed crystal is itself among the listed phases, one built by analogy with a form of Cr₃C₂.", "No lower state came from starting with parallel or opposed spins."]}, "run_times": {"relaxation_and_ground_state": ["The learned potential PET-OMat, first guess at the structure, which DFT may not use (10 atoms): 10 s on 4 vCPUs (AMD EPYC).", "r²SCAN single point, 9 runs (10 atoms): from 5 s (96 k-points, spin-polarised) to 18 s (400 k-points, spin-polarised, light settings) on 4 vCPUs (AMD EPYC), summing to 1.7 min.", "r²SCAN single point, 3 runs (spin-polarised, light settings): from 8 s to 12 s (both of those: 10 atoms, 400 k-points) on 16 vCPUs (AMD EPYC), summing to 29 s.", "r²SCAN relaxation (10 atoms, 432 k-points, 7 steps): 8 s on 16 vCPUs (AMD EPYC).", "r²SCAN single point with band energies (10 atoms, 432 k-points, bands at 360 k-points): 10 s on 16 vCPUs (AMD EPYC).", "Together these used 20 vCPU-minutes."]}}